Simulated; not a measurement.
{"formula": "Ti2Ni", "space_group": "I4/mcm", "property": "electric field gradients and quadrupole couplings", "method": {"name": "r²SCAN", "program": "our DFT code", "known_error": "In our tests on 74 crystals, none a known magnet or with a U, 83 quadrupole couplings lay typically 10% from the measured ones, but small ones can be far off, and in four salts with nearly degenerate d orbitals Fe's Mössbauer splittings were mostly 1.6 to 3 times too large."}, "notes": ["The gradients are for atoms at rest. Vzz is the tensor's principal value of largest size. A coupling is the size of eQVzz/h, for the isotope's tabulated quadrupole moment Q (Stone, IAEA, INDC(NDS)-0833, 2021).", "The gradient at Ni is less sure than the known error says. In our repeats of gradients over 0.3 × 10²¹ V/m² that passed our other checks, our DFT code's and VASP's sizes differed by over a quarter at 17 of 48 sites of Ni and 12 of 44 of Ir, against 4% of all others.", "The gradients are those of the magnetic state, whose order, uneven filling of the orbitals or slight distortion can give a site a gradient or an asymmetry that the structure's symmetry forbids. Where it makes a site's atoms differ, the largest is given. An NQR line leaves out the hyperfine field of that order, which would split it.", "The remaining notes are on the crystal's structure and ground state.", "r²SCAN can give a metal moments that are too large, or that the real one lacks, and can choose the wrong order."], "caution": "Some of these results are doubtful; see the notes after them.", "structure": {"cell": {"a": 6.018, "c": 4.951}, "sites": [["Ti", "8h", 0.1621, 0.6621, 0], ["Ni", "4a", 0, 0, 0.25]], "relaxed_in": "r²SCAN", "starting_structure": "a calculated one from the Alexandria database"}, "values": {"sites": {"Ti": {"Vzz_1e21_V_per_m2": -1.82, "asymmetry": 0.8, "Vzz_axis": "at right angles to c", "isotope": "49Ti", "quadrupole_coupling_size_MHz": 10.9, "highest_NQR_line_MHz": 2.17}, "Ni": {"Vzz_1e21_V_per_m2": -0.3, "asymmetry": 0.0, "isotope": "61Ni", "quadrupole_coupling_size_MHz": 1.19, "highest_NQR_line_MHz": 0.593}}}, "ground_state": {"method": "r²SCAN", "program": "our DFT code", "energy_above_hull_meV_per_atom": 10, "magnetic_order": "antiferromagnetic"}, "notes_on_the_results": {"notes": ["At Ni, a coarser mesh of k-points may change the gradient by up to a quarter, or by 0.04 × 10²¹ V/m² where it is small.", "Where the asymmetry is near 1, Vzz's sign and axis say little.", "The remaining notes are on the crystal's structure and ground state.", "The crystal lies 10 meV per atom above another structure of this formula, a measured one (COD 1527848) in space group Fd-3m."]}, "run_times": {"this_property": ["Our DFT code, r²SCAN single point with electric field gradients, 2 runs (6 atoms, spin-polarised): 51 s (13×13×13 k-mesh) and 86 s (17×17×17 k-mesh) on 16 vCPUs."]}}